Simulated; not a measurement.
{"formula": "Ni3Pd3Se8", "space_group": "R-3m", "property": "orbital make-up of the electronic states", "method": {"name": "r²SCAN, with Löwdin's projections of the states", "program": "our DFT code", "known_error": "In our tests on 61 crystals, our DFT code and VASP agreed within 0.05 eV on a centre and 1 point on a share nine times in ten, but another choice of orbitals often changes a share by 10 to 60% of itself, and typically moves a centre by 0.1 eV, or by 0.3 for an early metal's d and 0.7 for a metal's p."}, "notes": ["Our DFT code projects the states on free atoms' orbitals, made orthogonal by Löwdin's method, and our own script averages over energy, so counts and shares are approximate.", "A shell's centre is the mean energy of the middle 80% of its filled states, over all its element's atoms, and its marks are the means around their 10% and 90% points. Its count includes its share of the bonds, so a formally empty shell has one too.", "Energies are from the Fermi level, and states are counted down to −12 eV, or −17 for Se 4p. A shell may have gaps between its marks, so its centre is a mean and needn't be a level. Weight in a distant band can pull a mark far out, and the centre too.", "Densities of states are of both spins, and are converged to about 5%, except beside narrow peaks and in dips. Those at the Fermi level are averaged over about 0.1 eV, so beside a steep edge they take in its tail.", "The rest of the states lies in shells that aren't named, such as most elements' outer s, or in no orbital, as between the atoms. Most metals' empty p shells aren't projected on, so their neighbours' counts and shares take in part of that weight.", "These states are calculated without spin–orbit coupling, which would split Se 4p.", "The remaining notes are on the crystal's structure and ground state.", "Without a U, r²SCAN can turn an insulating sulfide or selenide with moments into a metal, as r²SCAN did GaV₄S₈ in our tests, though most such metals had no gap in HSE06 either.", "r²SCAN can give a metal moments that are too large, or that the real one lacks, and can choose the wrong order."], "caution": "The crystal's structure or ground state is in some doubt; see the notes after the results.", "values": {"filled_shells": {"Ni 3d": {"electrons_per_atom": 8.7, "centre_eV": -2.18, "lower_mark_eV": -4.2, "upper_mark_eV": -0.8}, "Pd 4d": {"electrons_per_atom": 8.8, "centre_eV": -3.97, "lower_mark_eV": -5.7, "upper_mark_eV": -2.1}, "Se 4p": {"electrons_per_atom": 4.4, "centre_eV": -3.91, "lower_mark_eV": -6.1, "upper_mark_eV": -1.1}}, "states_at_the_fermi_level_per_eV_per_atom": 0.54, "mean_states_per_eV_per_atom_in_ranges_from_the_fermi_level": {"−1.5 to 0 eV": 0.67, "−0.3 to 0 eV": 0.48, "0 to 0.3 eV": 0.64, "0 to 1.5 eV": 0.65}, "shares_at_the_fermi_level_percent": {"Se 4p": 51, "Ni 3d": 31, "Pd 4d": 12, "the rest": 7}, "states_at_the_fermi_level_per_eV_per_atom_of_its_element": {"Ni 3d": 0.76, "Pd 4d": 0.31, "Se 4p": 0.48}}, "structure": {"cell": {"a": 7.255, "c": 17.665}, "sites": [["Ni", "3a", 0, 0, 0], ["Ni", "6c", 0, 0, 0.376], ["Pd", "9d", 0.5, 0, 0.5], ["Se", "6c", 0, 0, 0.2462], ["Se", "18h", 0.1578, 0.8422, 0.0818]], "relaxed_in": "r²SCAN", "starting_structure": "a calculated one from the Alexandria database"}, "ground_state": {"method": "r²SCAN", "program": "our DFT code", "energy_above_hull_meV_per_atom": 32, "magnetic_order": "ferrimagnetic", "kind_of_order_is_decided_in_this_method": false}, "notes_on_the_results": {"notes": ["Within 1.5 eV of the Fermi level the density of states, per eV and atom and averaged over about 0.1 eV, is highest (0.99) at −1.45 eV. Within 1.5 eV of the Fermi level it is lowest (0.43) at −0.65 eV.", "The remaining notes are on the crystal's structure and ground state.", "The magnetic order is undecided, since the lowest states are too close to rank with confidence."]}, "run_times": {"this_property": ["Our DFT code, r²SCAN single point with density of states, 2 runs (14 atoms, 11×11×11 k-mesh for the density of states, spin-polarised): 96 s (6×6×6 k-mesh) and 3.0 min (9×9×9 k-mesh) on 16 vCPUs (AMD EPYC)."]}}